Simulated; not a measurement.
{"defect": "Mo in place of Si", "place": "5.3 Å into the amorphous SiO₂ from interface 2, monolayer MoS₂ over amorphous SiO₂", "stack": "amorphous SiO₂ on monolayer MoS₂", "series": ["Mo on the Si site of amorphous SiO₂ in a stack of amorphous SiO₂ on monolayer MoS₂, by its depth at interface 2, monolayer MoS₂ over amorphous SiO₂"], "model": "The clean cell has 183 atoms and is 12.7 × 11.0 Å in the plane. It repeats 6 Å of monolayer MoS₂ and 16 Å of amorphous SiO₂, with no vacuum. The periodic stack alternates unstrained monolayer MoS₂ with amorphous SiO₂, whose outermost O atoms are 14 Å apart, across van der Waals gaps. The oxide's faces have 2.9 hydroxyl groups per nm². The oxide was melted and quenched alone, between flat walls, on the learned potential NEP89, and then annealed on the learned potential PET-MAD, while a restraint kept the film from polarising along the normal. This one was chosen from 8 that r²SCAN+rVV10 relaxed, by their energies, gaps, built-in fields and odd coordinations. r²SCAN+rVV10 aged it by keeping whichever of 84 local disturbances lowered it, and relaxed its atoms and its period. It is one model of many possible local structures.", "method": "Plane-wave PAW DFT in our DFT code, with waves that fade out about a cutoff of 510 eV and end at 561, the one k-point (¼, ¼, ¼) and 0.01 eV of Gaussian smearing. The meta-GGA r²SCAN and the screened hybrid HSE06 each relaxed all the atoms, at a fixed lattice. In this stack r²SCAN has rVV10 and HSE06 has D3(BJ), and the others have no dispersion. In the model that corrects for periodic images, the sheet has its bulk crystal's permittivities over one layer's spacing, and a further 0.6 Å of vacuum, with smoothed edges, parts it from the insulator on each side. That width was fitted to the far atoms' potentials in 58 charged states of such stacks with glasses, and in five with h-BN. The learned potential PET-MAD, which knows no charge, relaxed 48 starts near this site and proposed 14 forms. Rough neutral single points, and then the relaxed states' orbitals, suggested which charges could be stable with the Fermi level between about -1.6 and 3.7 eV on HSE06's scale below. No charge past ±4 was tried, nor past ±2 in a cell that differs from the clean one only by an O atom or an added H. r²SCAN relaxed the likeliest forms, and some that were built by rule, with the charge +2, +1, 0, −1 or −2. In each charge that it held, it also relaxed any new form among the lowest two that another learned potential found from those forms and 32 or more distortions. That search had two rounds, whose starts and forms are counted together, repeats included. The second had more and other distortions, and handed up to twice as many forms to r²SCAN. HSE06 relaxed the lowest of them and further starts, with the charge +2, +1, 0 or −1. Each charge's lowest state was then solved again, in every functional, with a free spin and a search for lower electronic states. A charge counts only if it stays at the defect. Its periodic images are removed by this study's own solution of Komsa and Pasquarello's model, with a Gaussian charge and a fitted dipole between layers of calculated permittivity, lined up at the far atoms. As a check, HSE06 relaxed each state again in a cell of twice the area, without that search. A layer's band edges are calculated apart, in the same functional on a k-mesh, and lined up by the potential at its inner atoms. They are the bulk material's, and lack a thin layer's confinement, though a monolayer's are those of the lone sheet. A crystal's have r²SCAN's shift from spin–orbit coupling, which nothing else has, and a glass's lie in the tails of its bands. No energy has vibrations or temperature.", "known_errors": "Against 10 measured levels of dangling bonds at Si and SiC under SiO₂, HSE06 was 0.58 eV off on average (28% of the gap). That failed our check, as it did no better between like cases than predicting no change. On Si its +1/0 levels were on average 0.31 eV too low (28%), and its 0/−1 levels 0.13 eV too high (12%). On SiC those of a C adatom over a second-layer C, which may not be the measured centre, were 2.01 eV too high (62%). Against 46 measured levels of main-group defects in bulk crystals, placed in the middle of such stacks' channels, HSE06 gave a value for 43, and was 0.13 eV off on average (7% of the gap). That missed our marks, but beat predicting no change between like cases. Against 24 measured levels of transition metals placed likewise, HSE06 was 0.18 eV off on average (13% of the gap). That passed our check. Against 9 measured levels in insulators, which are less surely assigned, HSE06 gave a value for 7, and was 0.54 eV off on average (8% of the insulator's calculated gap), mostly too low. That missed our marks, but beat predicting no change between like cases. Against 36 measured valence offsets at insulators, HSE06 was 0.73 eV off on average (36% of their size), mostly too low. That missed our marks, but beat predicting no change between like cases. HSE06's isotropic hyperfine couplings were a median of 22% from 9 measured ones. That missed our marks, but beat predicting no change between like cases. This stack's HSE06 barrier for holes from MoS₂ into amorphous SiO₂, as a mean over its interfaces, is 1.17 eV (30%) under one laboratory's measurement. A 4×4 k-mesh moved r²SCAN's formation energies of seven defects by up to 0.03 eV (about 1%) in a stack on Si that is 12 Å wide, and a Si vacancy's by 0.18 eV (about 5%) in one of 11 Å. The search for forms had one round unless the method says two, and it can miss a lower one, above all in a glass. After one round, a harder search put some charge over 0.1 eV lower in r²SCAN in 18 of 70 random defects, by 0.55 eV on average (19% of those formation energies) and up to 1.3. After two, a third round did so in 8 of 50 others, by 0.47 eV on average (23% of those formation energies) and up to 1.0. A state with fewer than two unpaired electrons had our DFT code's light search for lower electronic states, and its standard one lowered none of 180 such states. In 139 defects, VASP's r²SCAN levels on the same structures differed by 0.02 eV on average (0.8% of the first layer's HSE06 gap).", "notes": ["The defect may have further levels in its own layer's wider gap, since a charge whose orbital lies in the bands of monolayer MoS₂ can't be kept on it here."], "conventions": "Edges, levels and orbitals count from each functional's own valence edge of monolayer MoS₂, where that layer comes nearest to the defect. A formation energy has the Fermi level there, and exchanges atoms with bcc Mo and Si. A solid element has its r²SCAN structure, a dense k-mesh, and no spin unless it's Cr, Mn, Fe, Co or Ni. A hybrid's energy for a metal is a doubtful zero, as the program often warned there of an unstable state, and its search lowered Co and Ni by 0.1 to 0.3 eV an atom. Atoms keep their numbers in the clean stack. The near atoms' places count from the defect's centre, with z across the layers. Each is at its periodic image nearest that, so a bond may cross the cell's edge. An IAO charge is an atom's charge in our DFT code's intrinsic atomic orbitals. A distortion leaves out any shift of the whole sheet against the film.", "the_site_in_the_clean_stack_in_HSE06": {"atoms": [{"atom": "Si88", "bonds_angstrom": ["O 1.610", "O 1.611", "O 1.611", "O 1.613"], "bond_angles_degrees": [105.7, 108.8, 110.3, 110.4, 110.7, 110.8], "iao_charge": 1.84}]}, "band_edges_eV": {"HSE06": {"monolayer MoS₂": {"valence": 0.0, "conduction": 2.12}, "amorphous SiO₂": {"valence": -2.75, "conduction": 4.73}}, "HISS": {"monolayer MoS₂": {"valence": 0.0, "conduction": 2.14}, "amorphous SiO₂": {"valence": -3.38, "conduction": 5.17}}, "TASK": {"monolayer MoS₂": {"valence": 0.0, "conduction": 1.76}, "amorphous SiO₂": {"valence": -2.37, "conduction": 6.13}}, "r²SCAN": {"monolayer MoS₂": {"valence": 0.0, "conduction": 1.73}, "amorphous SiO₂": {"valence": -2.12, "conduction": 4.13}}}, "lowest held charges as the Fermi level rises through the gap of monolayer MoS₂": {"HSE06": ["+1", "0"], "HISS": ["+1", "0"], "TASK": ["+1", "0"], "r²SCAN": ["+1", "0"]}, "charge_transition_levels": [{"charges": "+1/0", "eV": {"HSE06": 0.7, "HISS": 0.49, "TASK": 0.59, "r²SCAN": 0.53}, "against monolayer MoS₂": {"in the gap": ["HSE06", "HISS", "TASK", "r²SCAN"]}, "in_HSE06": {"both_charges_can_be_the_lowest": true, "mass_weighted_distortion_angstrom_root_u": 7.9, "note": "The two charges differ in their bonds, so the distortion and any relaxation energy include that rebonding, which may have a barrier.", "from the edges of monolayer MoS₂, eV": {"over_valence": 0.7, "under_conduction": 1.42}, "from the edges of amorphous SiO₂, eV": {"over_valence": 3.44, "under_conduction": 4.03}, "at the fixed atoms of charge +1": {"vertical_level_eV": 1.83, "relaxation_energy_eV": 1.13}, "at the fixed atoms of charge 0": {"vertical_level_eV": 0.02}, "eV in a cell of twice the area": 0.68}}], "charge_states": [{"charge": "+1", "formation_energy_eV": {"HSE06": 4.73, "HISS": 4.46, "r²SCAN": 4.65}, "in_HSE06": {"net_spin_moment_mu_B": 1, "atoms": [{"atom": "Mo184", "bonds_angstrom": {"O164": 1.801, "O104": 1.812, "O107": 1.816, "O160": 1.818}, "bond_angles_degrees": [100.7, 104.7, 104.7, 108.3, 111.0, 125.8], "iao_charge": 1.84}], "new_bonds_angstrom": {"O104–Mo184": 1.81, "O107–Mo184": 1.82, "O160–Mo184": 1.82, "O164–Mo184": 1.8}, "largest_move_of_a_host_atom_angstrom": {"within 5 Å": 0.38, "beyond": 1.5}, "hirshfeld_spins": {"Mo184": 0.76}, "hyperfine_couplings_MHz": [{"atom": "Mo184", "isotope": "Mo-95", "isotropic": 97.6, "principal_values": [39.8, 96.8, 156.3]}, {"atom": "O104", "isotope": "O-17", "isotropic": -14.6, "principal_values": [-38.7, -3.8, -1.3]}, {"atom": "O107", "isotope": "O-17", "isotropic": -11.2, "principal_values": [-38.5, 0.7, 4.3]}, {"atom": "Si65", "isotope": "Si-29", "isotropic": -32.7, "principal_values": [-37.5, -30.3, -30.2]}], "localised_orbitals": [{"eV": -1.54, "spin": "up", "filling": 1.0, "share_on_the_near_atoms": 0.93, "largest_shares": {"Mo184": 0.54, "O107": 0.11, "O104": 0.09}}, {"eV": 0.95, "spin": "up", "filling": 0.0, "share_on_the_near_atoms": 0.98, "largest_shares": {"Mo184": 0.58, "O164": 0.11, "O107": 0.09}}, {"eV": 1.38, "spin": "down", "filling": 0.0, "share_on_the_near_atoms": 0.98, "largest_shares": {"Mo184": 0.6, "O164": 0.1}}, {"eV": 1.74, "spin": "down", "filling": 0.0, "share_on_the_near_atoms": 0.99, "largest_shares": {"Mo184": 0.66}}], "included_correction_for_periodic_images_eV": 0.23, "near_atoms_angstrom": {"Mo184": [0.03, 0.37, 0.08], "O107": [-1.14, -0.87, -0.55], "O104": [1.03, -0.52, 1.3], "O160": [1.21, 0.86, -1.22], "O164": [-1.09, 1.47, 0.96], "Si65": [1.23, -2.17, 1.3], "O103": [1.02, -2.74, -0.2], "Si61": [-2.54, -0.75, -1.43], "Si55": [1.45, 2.43, -1.73], "O144": [-2.24, 0.39, -2.53], "O109": [0.02, 3.09, -1.5], "O96": [0.04, -2.75, 2.2], "Si81": [-2.33, 2.6, 1.01], "O174": [-3.64, -0.19, -0.45], "O175": [2.79, -2.34, 1.69], "O168": [2.52, 3.11, -0.73], "Si52": [2.13, -3.49, -1.14]}}, "change of HSE06's formation energy in a cell of twice the area, eV": 0.01, "higher_forms_without_the_electronic_search": {"HSE06": [{"eV_higher": 0.06, "net_spin_moment_mu_B": 1, "new_bonds_angstrom": {"O104–Mo184": 1.82, "O107–Mo184": 1.82, "O160–Mo184": 1.82, "O164–Mo184": 1.8}}], "r²SCAN": [{"eV_higher": 0.06, "net_spin_moment_mu_B": 1, "new_bonds_angstrom": {"O103–Mo184": 2.49, "O104–Mo184": 1.86, "O107–Mo184": 1.83, "O160–Mo184": 1.84, "O164–Mo184": 1.83}}]}}, {"charge": "0", "formation_energy_eV": {"HSE06": 5.43, "HISS": 4.95, "r²SCAN": 5.18}, "in_HSE06": {"net_spin_moment_mu_B": 2, "atoms": [{"atom": "Mo184", "bonds_angstrom": {"O107": 1.884, "O160": 1.884, "O104": 1.9, "O164": 1.913, "O103": 2.506}, "iao_charge": 1.65}], "new_bonds_angstrom": {"O103–Mo184": 2.51, "O104–Mo184": 1.9, "O107–Mo184": 1.88, "O160–Mo184": 1.88, "O164–Mo184": 1.91}, "largest_move_of_a_host_atom_angstrom": {"within 5 Å": 0.62, "beyond": 0.28}, "hirshfeld_spins": {"Mo184": 1.57}, "hyperfine_couplings_MHz": [{"atom": "Mo184", "isotope": "Mo-95", "isotropic": 105.0, "principal_values": [77.5, 117.4, 119.9]}, {"atom": "Si65", "isotope": "Si-29", "isotropic": -17.7, "principal_values": [-19.4, -17.1, -16.6]}, {"atom": "O160", "isotope": "O-17", "isotropic": -3.8, "principal_values": [-13.5, 0.3, 1.8]}, {"atom": "O107", "isotope": "O-17", "isotropic": -2.8, "principal_values": [-12.9, 0.7, 3.9]}], "localised_orbitals": [{"eV": 0.19, "spin": "up", "filling": 1.0, "share_on_the_near_atoms": 0.98, "largest_shares": {"Mo184": 0.61, "O164": 0.13}}, {"eV": 0.35, "spin": "up", "filling": 1.0, "share_on_the_near_atoms": 0.98, "largest_shares": {"Mo184": 0.6, "O164": 0.11, "O107": 0.1}}], "included_correction_for_periodic_images_eV": 0.0, "near_atoms_angstrom": {"Mo184": [0.0, 0.0, 0.0], "O107": [-1.46, -1.1, -0.45], "O160": [1.1, 0.86, -1.27], "O104": [0.79, -0.48, 1.66], "O164": [-1.02, 1.5, 0.62], "O103": [1.11, -2.24, -0.17], "Si65": [1.21, -2.04, 1.47], "Si61": [-2.71, -0.79, -1.42], "Si55": [1.35, 2.39, -1.73], "O144": [-2.25, 0.35, -2.48], "Si81": [-2.25, 2.5, 0.83], "O109": [0.0, 3.24, -1.67], "O96": [0.09, -2.98, 2.13], "O174": [-3.93, -0.17, -0.61], "O168": [2.43, 3.07, -0.72], "Si52": [2.07, -3.25, -1.06], "O175": [2.79, -2.21, 1.84]}}, "change of HSE06's formation energy in a cell of twice the area, eV": 0.0, "higher_forms_without_the_electronic_search": {"HSE06": [{"eV_higher": 0.05, "net_spin_moment_mu_B": 2, "new_bonds_angstrom": {"O104–Mo184": 1.88, "O107–Mo184": 1.91, "O160–Mo184": 1.87, "O164–Mo184": 1.88}}], "r²SCAN": [{"eV_higher": 0.04, "net_spin_moment_mu_B": 2, "new_bonds_angstrom": {"O103–Mo184": 2.5, "O104–Mo184": 1.91, "O107–Mo184": 1.9, "O160–Mo184": 1.9, "O164–Mo184": 1.92}}, {"eV_higher": 0.88, "net_spin_moment_mu_B": 0, "new_bonds_angstrom": {"O104–Mo184": 1.91, "O107–Mo184": 1.95, "O160–Mo184": 1.87, "O164–Mo184": 1.85}}]}}], "to_add_to_HSE06's_formation_energies_eV": {"with Mo from monolayer MoS₂ that is in equilibrium with the element S": 2.9, "with Si from amorphous SiO₂ that is in equilibrium with the element O": -8.59}, "charges_tried_and_not_held": {"HSE06": {"+2": "a hole lay in the stack's own filled states, wholly or in part", "−1": "an electron lay in the stack's own empty states, wholly or in part"}, "r²SCAN": {"+2": "a hole lay in the stack's own filled states, wholly or in part", "−1": "an electron lay in the stack's own empty states, wholly or in part", "−2": "an electron lay in the stack's own empty states, wholly or in part"}}, "agreement_of_the_functionals": {"formation_energies_of_one_sign": "2 of 2"}, "run_times": ["r²SCAN relaxation in our DFT code (183 atoms): 63 s on 16 vCPUs (AMD EPYC).", "search of the defect's forms with the learned potential PET-MAD, 2 runs (183 atoms): 240 to 243 s each on 16 vCPUs (AMD EPYC).", "r²SCAN single point with a search for lower states in our DFT code (183 atoms): 199 s on 16 vCPUs (AMD EPYC).", "r²SCAN rough single points on the proposed forms in our DFT code, 2 runs (183 atoms): 68 to 98 s each on 16 vCPUs (AMD EPYC 9755).", "r²SCAN relaxation in our DFT code, 17 runs (183 atoms): 14 to 31 s each on one H100.", "relaxations with a learned potential, and not DFT, 4 runs (183 atoms): 8 to 16 s each on one shared H100.", "r²SCAN single point with a search for lower states in our DFT code, 2 runs (183 atoms): 15 to 19 s each on one H100.", "HSE06 relaxation in our DFT code (183 atoms): 453 s on 16 vCPUs (AMD EPYC).", "HSE06 single point with a search for lower states in our DFT code (183 atoms): 909 s on 16 vCPUs (AMD EPYC).", "HSE06 relaxation in our DFT code, 8 runs (183 to 366 atoms): 24 to 124 s each on one H100.", "HSE06 single point with a search for lower states in our DFT code, 4 runs (183 atoms): 43 to 79 s each on one H100.", "HISS single point with a search for lower states in our DFT code, 2 runs (183 atoms): 61 to 91 s each on one H100.", "HISS single point with a search for lower states in our DFT code (183 atoms): 1,029 s on 16 vCPUs (AMD EPYC).", "TASK single point with a search for lower states in our DFT code, 2 runs (183 atoms): 15 to 18 s each on one H100.", "TASK single point with a search for lower states in our DFT code (183 atoms): 193 s on 16 vCPUs (AMD EPYC).", "HSE06 relaxation in our DFT code (366 atoms): 61 s on one H200."]}